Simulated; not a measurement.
{"material": "C2/m Ta₂Te₃(20-1) on P6₃/mmc Hf(10-10)", "family": "joints between two conductors", "design": {"substrate": "Hf", "film": "Ta2Te3", "fit": 1}, "method": "One abrupt interface between two stoichiometric slabs in vacuum, at 0 K, with the film strained to the substrate. Indices are on the axes of each space group's standard setting. Each crystal was relaxed beforehand in r²SCAN+rVV10 in VASP. The learned potential PET-MAD ranked its faces and endings, and with D3 chose the arrangement, and but for magnetic metals and some other magnets set the film's thinning and inner displacements and each slab's far face, which DFT holds as they are. r²SCAN+rVV10 in our DFT code (PAW, 480 eV, dipole correction) relaxed up to 6 Å on each side of the interface, and the same atoms of each slab alone, for up to three pairs of endings. The values are those of the pair with the highest work of separation less the cost of its two cuts, which is the potential's less what the bare slabs gain in DFT.", "check_against_measurements": {"summary": "The works were compared with published values for 30 pairs. The 6 pairs of solid elements, whose values rest on estimated surface energies, were 0.27 J/m² off (root mean square), but the 24 of a metal on a carbide, nitride or boride, mostly measured as liquid drops and then raised by 28% (the median by which the solid metals' calculated surface energies exceed their liquids' measured surface tensions), were 1.3 J/m² too high on average, and their differences hardly beat predicting none (1.15 against 1.26 J/m²). The work functions of 41 faces, nearly all of elements, were 0.31 eV off, and 0.11 eV too low on average. Works between other compounds, and the distance, are unchecked. About a fifth of the library was added after this comparison: most of its magnets, ordered alloys and semimetals, every crystal of over 24 atoms, and those with Pr, Nd or a noble gas.", "properties": {"work of separation": {"bar": "missed, with an error in a change of 1.18 J/m², against a bar of 0.45 and 1.44 for predicting no change", "least_change_taken_as_resolved": "1.45 J/m²"}, "contact potential": {"bar": "missed, with an error in a change of 0.41 eV, against a bar of 0.30 and 0.82 for predicting no change", "least_change_taken_as_resolved": "0.45 eV"}}}, "warnings": ["Nothing tests how far the two crystals would react in time, or whether this interface could be grown. Other faces, endings or oxygen contents can give very different values."], "substrate": {"formula": "Hf", "space_group": "P6_3/mmc", "lattice_lengths_A": [3.183, 3.183, 5.022], "face": "(10-10)", "cells_in_the_ending": 1, "outer_planes_before_relaxing": "Hf, Hf at 0.9 Å, Hf at 2.8 Å", "bare_work_function_eV": 3.96}, "film": {"formula": "Ta2Te3", "space_group": "C2/m", "lattice_lengths_A": [14.65, 3.519, 12.299], "face": "(20-1)", "cells_in_the_ending": 1, "outer_planes_before_relaxing": "Te, Te₂ at 0.8 Å, Ta at 1.9 Å, Ta at 2.3 Å", "on_the_relaxed_bare_face": "each element's outermost atom lies at a depth of 0.0 Å for Te and 1.9 Å for Ta", "note": "The lattice lengths are the unstrained crystal's, and the bare levels the strained film's.", "bare_work_function_eV": 4.85}, "fit": "3 cells of Ta₂Te₃(20-1) on 7 of Hf(10-10), with [112] along [1-21-6], in 111.9 Å² and 130 atoms; the film is strained by +2.3% and +0.9% in the plane and −1.4% along its normal", "values": {"work_of_separation_J_per_m2": 1.75, "shortest_distance_across_A": 2.79, "contact_potential_eV": 0.89}, "standard_errors": {}, "definitions": {"work_of_separation_J_per_m2": "The energy to part the interface into two relaxed slabs, with the film still strained.", "shortest_distance_across_A": "The shortest distance between an atom of the substrate and one of the film.", "contact_potential_eV": "The film's work function less the substrate's, on the bare faces that join."}, "search": ["the learned potential PET-MAD, with D3's dispersion, relaxed 32 placings, and has a work of separation of 1.92 J/m² for this one", "Hf ends, before relaxing and in one cell of its face, in Hf, Hf at 0.9 Å, Hf at 2.8 Å", "Ta₂Te₃ ends, before relaxing and in one cell of its face, in Te, Te₂ at 0.8 Å, Ta at 1.9 Å, Ta at 2.3 Å"], "other_endings": [], "bonding": "shortest distance across 2.79 Å (Te–Hf, the film's atom first); contacts within 1.17 times their covalent radii and 0.7 Å of both atoms' shortest: Te–Hf 23.2 per nm² at 2.79–3.50 Å", "structure": {"cell_A": [[3.183, 10.044, 0.0], [-9.548, 5.022, 0.0], [0.0, 0.0, 40.32]], "symbols": "Hf Hf Hf Hf Hf Hf Hf Hf Hf Hf Hf Hf Hf Hf Hf Hf Hf Hf Hf Hf Hf Hf Hf Hf Hf Hf Hf Hf Hf Hf Hf Hf Hf Hf Hf Hf Hf Hf Hf Hf Hf Hf Hf Hf Hf Hf Hf Hf Hf Hf Hf Hf Hf Hf Hf Hf Hf Hf Hf Hf Hf Hf Hf Hf Hf Hf Hf Hf Hf Hf Te Te Te Ta Ta Ta Ta Te Te Te Te Te Te Ta Ta Ta Ta Te Te Te Te Te Te Ta Ta Ta Ta Te Te Te Te Te Te Ta Ta Ta Ta Te Te Te Te Te Te Ta Ta Ta Ta Te Te Te Te Te Te Ta Ta Ta Ta Te Te Te", "substrate_atoms": 70, "positions_from_the_learned_potential_A": [[-3.2, 8.79, 7.37], [-4.79, 6.28, 8.26], [-4.78, 8.79, 10.04], [-6.37, 6.28, 10.98], [-3.18, 8.79, 12.81], [-4.77, 6.28, 13.73], [-4.77, 8.79, 15.58], [-6.36, 6.28, 16.56], [-3.2, 8.81, 18.27], [-4.77, 6.28, 19.29], [-6.38, 3.77, 7.37], [-4.79, 11.3, 8.26], [-4.78, 13.82, 10.04], [-6.37, 11.3, 10.98], [-6.37, 3.77, 12.81], [-4.77, 11.3, 13.73], [-4.74, 13.78, 15.59], [-6.42, 11.28, 16.45], [-6.28, 3.78, 18.32], [-4.78, 11.38, 18.92], [-0.02, 8.79, 7.37], [-1.61, 6.28, 8.26], [-1.6, 8.79, 10.04], [-3.19, 6.28, 10.98], [-0.0, 8.79, 12.81], [-1.59, 6.28, 13.73], [-1.6, 8.78, 15.52], [-3.18, 6.26, 16.57], [0.0, 8.75, 18.15], [-1.58, 6.34, 19.28], [-3.2, 3.77, 7.37], [-1.61, 11.3, 8.26], [-4.78, 3.77, 10.04], [-3.19, 11.3, 10.98], [-3.18, 3.77, 12.81], [-1.59, 11.3, 13.73], [-4.76, 3.78, 15.57], [-3.1, 11.31, 16.48], [-3.15, 3.76, 18.41], [-1.46, 11.26, 19.27], [-6.38, 8.79, 7.37], [-7.97, 6.28, 8.26], [-7.97, 8.79, 10.04], [-0.01, 1.26, 10.98], [-6.37, 8.79, 12.81], [-7.96, 6.28, 13.73], [-7.97, 8.77, 15.58], [0.01, 1.25, 16.49], [-6.36, 8.77, 18.35], [-7.99, 6.27, 19.22], [-6.38, 13.82, 7.37], [1.58, 6.28, 8.26], [1.58, 8.79, 10.04], [-0.01, 6.28, 10.98], [-6.37, 13.81, 12.81], [1.59, 6.28, 13.73], [1.59, 8.79, 15.51], [-0.04, 6.25, 16.48], [-6.37, 13.82, 18.21], [1.54, 6.15, 19.11], [-0.02, 3.77, 7.37], [-1.61, 1.26, 8.26], [-1.6, 3.77, 10.04], [-0.01, 11.3, 10.98], [-0.0, 3.77, 12.81], [-1.59, 1.26, 13.73], [-1.59, 3.76, 15.55], [0.03, 11.32, 16.53], [-0.06, 3.74, 18.27], [-1.54, 1.18, 19.21], [-7.95, 5.44, 32.95], [-8.02, 9.21, 32.22], [1.53, 8.09, 32.14], [-0.44, 0.39, 31.04], [-7.21, 6.88, 30.69], [0.52, 6.16, 30.34], [-6.23, 12.65, 30.03], [-8.21, 4.94, 28.93], [-8.22, 8.85, 28.81], [1.29, 7.63, 28.11], [0.17, 1.61, 25.72], [0.14, 5.45, 25.05], [-6.21, 12.71, 25.01], [-8.16, 4.98, 23.77], [0.94, 3.12, 23.5], [-7.24, 10.81, 23.17], [1.92, 8.98, 22.98], [-0.03, 1.19, 21.73], [-6.43, 8.45, 21.62], [-6.4, 12.49, 21.03], [-1.58, 2.09, 32.95], [-1.66, 5.86, 32.22], [-1.65, 9.77, 32.14], [-3.63, 2.07, 31.04], [-0.85, 3.54, 30.69], [-2.66, 7.83, 30.34], [0.14, 9.3, 30.03], [-1.85, 1.59, 28.93], [-1.85, 5.5, 28.81], [-1.9, 9.31, 28.11], [-3.01, 3.29, 25.72], [-3.05, 7.06, 25.11], [0.09, 9.4, 25.01], [-1.86, 1.69, 23.76], [-2.23, 4.74, 23.49], [-0.87, 7.43, 23.22], [-1.26, 10.65, 22.89], [-3.23, 2.86, 21.54], [-0.01, 5.12, 21.62], [-0.09, 8.93, 20.98], [-4.76, 3.76, 32.95], [-4.84, 7.54, 32.22], [-4.83, 11.44, 32.14], [-6.81, 3.74, 31.04], [-4.03, 5.21, 30.69], [-5.84, 9.5, 30.34], [-3.05, 10.98, 30.03], [-5.03, 3.26, 28.93], [-5.03, 7.17, 28.81], [-5.08, 10.98, 28.11], [-6.19, 4.96, 25.72], [-6.28, 8.78, 25.07], [-3.03, 11.04, 25.02], [-5.01, 3.33, 23.73], [-5.46, 6.42, 23.48], [-4.08, 9.04, 23.33], [-4.4, 12.27, 22.93], [-6.42, 4.51, 21.54], [-3.22, 6.78, 21.76], [-3.38, 10.34, 21.1]], "relaxed_positions_A": [[-3.2, 8.79, 7.37], [-4.79, 6.28, 8.26], [-4.78, 8.79, 10.04], [-6.37, 6.28, 10.98], [-3.18, 8.79, 12.81], [-4.77, 6.28, 13.73], [-4.78, 8.81, 15.58], [-6.37, 6.3, 16.55], [-3.24, 8.83, 18.28], [-4.8, 6.32, 19.28], [-6.38, 3.77, 7.37], [-4.79, 11.3, 8.26], [-4.78, 13.82, 10.04], [-6.37, 11.3, 10.98], [-6.37, 3.77, 12.81], [-4.77, 11.3, 13.73], [-4.76, 13.8, 15.59], [-6.4, 11.29, 16.46], [-6.31, 3.81, 18.35], [-4.77, 11.42, 18.98], [-0.02, 8.79, 7.37], [-1.61, 6.28, 8.26], [-1.6, 8.79, 10.04], [-3.19, 6.28, 10.98], [0.0, 8.79, 12.81], [-1.59, 6.28, 13.73], [-1.61, 8.79, 15.54], [-3.2, 6.28, 16.57], [-0.03, 8.78, 18.15], [-1.6, 6.35, 19.27], [-3.2, 3.77, 7.37], [-1.61, 11.3, 8.26], [-4.78, 3.77, 10.04], [-3.19, 11.3, 10.98], [-3.18, 3.77, 12.81], [-1.59, 11.3, 13.73], [-4.77, 3.8, 15.59], [-3.11, 11.33, 16.49], [-3.17, 3.77, 18.43], [-1.47, 11.24, 19.22], [-6.38, 8.79, 7.37], [-7.97, 6.28, 8.26], [-7.97, 8.79, 10.04], [-0.01, 1.26, 10.98], [-6.37, 8.79, 12.81], [-7.96, 6.28, 13.73], [-7.97, 8.79, 15.58], [-0.0, 1.28, 16.51], [-6.39, 8.79, 18.36], [-8.01, 6.32, 19.22], [-6.38, 13.82, 7.37], [1.58, 6.28, 8.26], [1.58, 8.79, 10.04], [-0.01, 6.28, 10.98], [-6.37, 13.81, 12.81], [1.59, 6.28, 13.73], [1.59, 8.8, 15.52], [-0.03, 6.25, 16.48], [-6.37, 13.82, 18.21], [1.55, 6.2, 19.11], [-0.02, 3.77, 7.37], [-1.61, 1.26, 8.26], [-1.6, 3.77, 10.04], [-0.01, 11.3, 10.98], [0.0, 3.77, 12.81], [-1.59, 1.26, 13.73], [-1.6, 3.77, 15.56], [0.03, 11.34, 16.51], [-0.08, 3.78, 18.31], [-1.56, 1.18, 19.22], [-7.94, 5.42, 32.96], [-8.02, 9.19, 32.23], [1.54, 8.07, 32.16], [-0.44, 0.37, 31.06], [-7.21, 6.86, 30.7], [0.53, 6.13, 30.35], [-6.22, 12.63, 30.04], [-8.21, 4.91, 28.95], [-8.21, 8.83, 28.82], [1.29, 7.61, 28.13], [0.18, 1.59, 25.73], [0.14, 5.4, 25.03], [-6.21, 12.64, 24.94], [-8.15, 4.93, 23.79], [0.96, 3.11, 23.49], [-7.25, 10.73, 23.13], [1.91, 8.97, 22.98], [-0.02, 1.18, 21.73], [-6.44, 8.38, 21.54], [-6.4, 12.52, 21.04], [-1.58, 2.07, 32.96], [-1.65, 5.84, 32.23], [-1.65, 9.74, 32.16], [-3.62, 2.04, 31.06], [-0.84, 3.51, 30.7], [-2.65, 7.81, 30.35], [0.14, 9.28, 30.04], [-1.84, 1.56, 28.95], [-1.84, 5.48, 28.82], [-1.89, 9.28, 28.13], [-3.01, 3.27, 25.73], [-3.06, 7.0, 25.1], [0.07, 9.32, 25.0], [-1.89, 1.66, 23.79], [-2.23, 4.71, 23.48], [-0.89, 7.36, 23.2], [-1.25, 10.61, 22.89], [-3.25, 2.82, 21.54], [-0.02, 5.07, 21.56], [-0.06, 8.9, 20.98], [-4.76, 3.74, 32.96], [-4.83, 7.52, 32.23], [-4.83, 11.42, 32.16], [-6.8, 3.72, 31.06], [-4.02, 5.19, 30.7], [-5.84, 9.48, 30.35], [-3.04, 10.95, 30.04], [-5.03, 3.24, 28.95], [-5.03, 7.15, 28.82], [-5.07, 10.96, 28.13], [-6.19, 4.94, 25.73], [-6.28, 8.75, 25.04], [-3.05, 10.97, 24.98], [-5.02, 3.28, 23.77], [-5.44, 6.4, 23.48], [-4.07, 8.96, 23.29], [-4.35, 12.23, 22.87], [-6.4, 4.5, 21.54], [-3.22, 6.7, 21.73], [-3.35, 10.27, 21.08]], "largest_force_eV_per_A": 0.038}, "run_times": ["structure search with the learned potential PET-MAD and D3 (130 atoms): 124 s on 16 vCPUs (Intel Xeon).", "r²SCAN+rVV10 relaxation of a slab in our DFT code, 3 runs (60 to 130 atoms): 83 to 506 s each on 16 vCPUs (AMD EPYC).", "r²SCAN+rVV10 single point of a slab in our DFT code (130 atoms): 358 s on 60 vCPUs (Intel Xeon).", "r²SCAN+rVV10 single point of a slab in our DFT code, 2 runs (60 to 70 atoms): 111 to 316 s each on 16 vCPUs (AMD EPYC)."]}